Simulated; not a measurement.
{"formula": "Li3MnCl6", "space_group": "P2_1/c", "property": "refractive index and optical absorption", "method": {"name": "r²SCAN+U by independent particles, moved to HSE06's gap, without excitons, local fields, phonons or spin–orbit coupling", "program": "dft", "known_error": "We have no test on magnets, and in our tests on 54 other crystals with direct gaps over 1.2 eV, it missed the refractive index measured below the gap by 3% on average."}, "notes": ["In a magnet one shift for all transitions is crude, and those within an ion's own shell, which colour many such crystals, are missing.", "The onsets share the error of HSE06's gap. In our tests on 44 magnetic insulators of 3d metals, HSE06 missed the measured gap, mostly an edge of absorption, by 0.7 eV on average, and was usually too wide.", "Coordinates of k are in the reciprocal axes of the conventional cell.", "The remaining notes are on the crystal's structure and ground state.", "In our tests on five chlorides and bromides, the gap in r²SCAN with a U was up to 1.5 eV too narrow.", "r²SCAN+U can choose the wrong magnetic order, or give one to a crystal that really has none."], "caution": "Some of these results are doubtful; see the notes after them.", "structure": {"cell": {"a": 6.167, "b": 6.84, "c": 10.975, "beta": 118.84}, "sites": [["Li", "2a", 0, 0, 0], ["Li", "4e", 0.1444, 0.1134, 0.6768], ["Mn", "2d", 0.5, 0, 0.5], ["Cl", "4e", 0.1122, 0.0545, 0.2487], ["Cl", "4e", 0.2443, 0.6721, 0.064], ["Cl", "4e", 0.4002, 0.2169, 0.0731]], "relaxed_in": "r²SCAN+U (U = 1.7 eV on Mn)", "starting_structure": "a calculated one from the Alexandria database"}, "values": {"refractive_index_at_long_wavelengths": 1.88, "electronic_permittivity": 3.53, "refractive_index_at_589_nm": 2.03, "refractive_index_at_589_nm_by_polarisation": {"at 54° from c": 1.78, "along b": 2.11, "at 25° from a": 2.17}, "birefringence_at_long_wavelengths": 0.244, "birefringence_at_589_nm": 0.392, "abbe_number": null, "onset_of_direct_absorption_at_1_per_μm_eV": 2.6, "onset_above_band_gap_eV": 0.41, "onset_of_direct_absorption_at_10_per_μm_eV": 2.67, "direct_absorption_at_589_nm_per_μm": 0, "efficiency_of_an_ideal_solar_cell_0.5_μm_thick_by_direct_absorption_percent": 10.6}, "ground_state": {"method": "r²SCAN+U", "program": "dft", "energy_above_hull_meV_per_atom": 47, "magnetic_order": "antiferromagnetic", "kind_of_order_is_decided_in_this_method": false}, "notes_on_the_results": {"notes": ["Every transition is moved up by 1.07 eV, which makes the least direct gap 2.20 eV, as in HSE06. That is also its band gap, to within 0.02 eV.", "The transition across r²SCAN+U's least direct gap, at the zone-boundary point k = (0, 0.5, 0), is forbidden or nearly so: its Kane energy 2|p|²/m is under 0.01 eV. No transition at that point up to 3.0 eV higher has a mean Kane energy of 1 eV.", "Direct absorption that is under 1 per μm, but can still matter in a thick piece, begins at the least direct gap of 2.20 eV.", "Some polarisation reaches 1 per μm at 2.24 eV, but from 2.32 to 2.58 eV none does, and only at 2.64 eV do they all. The first polarisation lies perpendicular to the ab plane and the last at 57° from a, 36° apart. In between, the strongest absorption falls back to 0.00 per μm, at 2.49 eV.", "Up to 9 eV, the mean ε₂, smoothed by 0.1 eV, has peaks of 2.4 at 2.9 eV and 2.2 at 5.5 eV.", "The mean index rises by 0.2993 from 656 to 486 nm, for an Abbe number of 3.4, which doesn't count, since the crystal absorbs at or near those wavelengths.", "Sunlight (AM1.5G) offers 10.8 mA/cm² above the band gap of 2.19 eV, of which a film 500 nm thick on a mirror, with no reflection at its front, absorbs 6.1. With only the radiative loss of a perfect absorber with that gap, a film's efficiency would be 10.6%.", "A weaker band lies below the main absorption, and the onset at 1 per μm may be either's.", "The remaining notes are on the crystal's structure and ground state.", "The magnetic order is undecided, since the lowest states are too close to rank with confidence."]}, "run_times": {"this_property": ["HSE06 single point with band energies (20 atoms, 24 k-points, bands at 5 k-points, spin-polarised): 85 s on 16 vCPUs (Intel Xeon).", "r²SCAN+U single point with independent-particle optics (20 atoms, 96 k-points, 48-point k-mesh for the optics, 154 bands, k·p interpolation between the k-points, spin-polarised): 77 s on 16 vCPUs (Intel Xeon).", "r²SCAN+U single point with independent-particle optics (20 atoms, 96 k-points, 1 k-point for the optics, 39 empty bands, spin-polarised): 27 s on 16 vCPUs (AMD EPYC).", "Together these used 50 vCPU-minutes."]}}